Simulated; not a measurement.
{"formula": "V3Fe2Ga2", "space_group": "R-3m", "property": "orbital make-up of the electronic states", "method": {"name": "r²SCAN, with Löwdin's projections of the states", "program": "our DFT code", "known_error": "In our tests on 61 crystals, our DFT code and VASP agreed within 0.05 eV on a centre and 1 point on a share nine times in ten, but another choice of orbitals often changes a share by 10 to 60% of itself, and typically moves a centre by 0.1 eV, or by 0.3 for an early metal's d and 0.7 for a metal's p."}, "notes": ["Our DFT code projects the states on free atoms' orbitals, made orthogonal by Löwdin's method, and our own script averages over energy, so counts and shares are approximate.", "A shell's centre is the mean energy of the middle 80% of its filled states, over all its element's atoms, and its marks are the means around their 10% and 90% points. Its count includes its share of the bonds, so a formally empty shell has one too.", "Energies are from the Fermi level, and states are counted down to −12 eV, or −17 for V 3d, Ga 4s and Ga 4p. A shell may have gaps between its marks, so its centre is a mean and needn't be a level. Weight in a distant band can pull a mark far out, and the centre too.", "Densities of states are of both spins, and are converged to about 5%, except beside narrow peaks and in dips. Those at the Fermi level are averaged over about 0.1 eV, so beside a steep edge they take in its tail.", "The rest of the states lies in shells that aren't named, such as most elements' outer s, or in no orbital, as between the atoms. Most metals' empty p shells aren't projected on, so their neighbours' counts and shares take in part of that weight.", "The remaining notes are on the crystal's structure and ground state.", "r²SCAN puts the magnetic metals Cr, Fe and Co too low in energy beside many of their compounds, so one that has been made can seem unstable, most of all where that element is among its competing phases.", "r²SCAN can give a metal moments that are too large, or that the real one lacks, and can choose the wrong order."], "structure": {"cell": {"a": 4.186, "c": 17.832}, "sites": [["V", "3a", 0, 0, 0], ["V", "6c", 0, 0, 0.1485], ["Fe", "6c", 0, 0, 0.2825], ["Ga", "6c", 0, 0, 0.4235]], "relaxed_in": "r²SCAN", "starting_structure": "a calculated one from the Alexandria database"}, "values": {"filled_shells": {"V 3d": {"electrons_per_atom": 4.0, "centre_eV": -1.92, "lower_mark_eV": -4.2, "upper_mark_eV": -0.6}, "Fe 3d": {"electrons_per_atom": 6.9, "centre_eV": -2.5, "lower_mark_eV": -4.1, "upper_mark_eV": -0.7}, "Ga 4s": {"electrons_per_atom": 1.2, "centre_eV": -7.73, "lower_mark_eV": -9.5, "upper_mark_eV": -3.8}, "Ga 4p": {"electrons_per_atom": 2.7, "centre_eV": -3.64, "lower_mark_eV": -6.5, "upper_mark_eV": -1.4}}, "states_at_the_fermi_level_per_eV_per_atom": 0.54, "mean_states_per_eV_per_atom_in_ranges_from_the_fermi_level": {"−1.5 to 0 eV": 0.84, "−0.3 to 0 eV": 0.61, "0 to 0.3 eV": 0.7, "0 to 1.5 eV": 0.94}, "shares_at_the_fermi_level_percent": {"V 3d": 48, "Fe 3d": 37, "Ga 4p": 9, "Ga 4s": 1, "the rest": 6}, "states_at_the_fermi_level_per_eV_per_atom_of_its_element": {"V 3d": 0.6, "Fe 3d": 0.69, "Ga 4s": 0.013, "Ga 4p": 0.17}}, "ground_state": {"method": "r²SCAN", "program": "our DFT code", "energy_above_hull_meV_per_atom": 66, "magnetic_order": "antiferromagnetic"}, "notes_on_the_results": {"notes": ["Within 1.5 eV of the Fermi level the density of states, per eV and atom and averaged over about 0.1 eV, is highest (1.50) at +1.25 eV. Within 1.5 eV of the Fermi level it is lowest (0.53) at −0.05 eV."]}, "run_times": {"this_property": ["Our DFT code, r²SCAN single point with density of states (14 atoms, 10×10×10 k-mesh, 18×18×18 k-mesh for the density of states, spin-polarised): 1.7 min on 16 vCPUs (AMD EPYC)."]}}